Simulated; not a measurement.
{"formula": "RbHgCrF6", "space_group": "P312", "property": "magnetic ground state among collinear orders", "method": {"name": "r²SCAN+U (U = 1 eV on Cr)", "program": "dft", "known_error": "On oxides and halides with a U in our tests, it told rightly whether a magnet has a net moment or is an antiferromagnet in 158 of 184, missed measured ordered moments by 0.3 μB on average, and gave an order to 10 of 11 that really have none. Its competing phases and elements may have used any of our builds. Put on one zero, their energies agreed within 0.13 meV per atom in nine of ten, but about one magnetic run in fifty ended in another state."}, "notes": ["The moments are spins alone, and a site's is that within a sphere whose radius is about 0.4 of its atom's shortest bond.", "The values with spin–orbit coupling rest on a further run, with no atom moved and the spins started along c. All the others leave it out.", "In our tests on five chlorides and bromides, the gap in r²SCAN with a U was up to 1.5 eV too narrow. We have tested no fluoride, whose gap may be several eV too narrow."], "caution": "Some of these results are doubtful; see the notes after them.", "structure": {"cell": {"a": 5.743, "c": 5.788}, "sites": [["Rb", "1a", 0, 0, 0], ["Hg", "1d", "1/3", "2/3", 0.5], ["Cr", "1f", "2/3", "1/3", 0.5], ["F", "6l", 0.3984, 0.0508, 0.313]], "relaxed_in": "r²SCAN+U (U = 1 eV on Cr)", "starting_structure": "a calculated one from the Alexandria database"}, "values": {"magnetic_order": "antiferromagnetic", "kind_of_order_is_decided_in_this_method": true, "net_moment_μB_per_formula_unit": 0.0, "site_moments_μB": {"Cr": [2.41, -2.41]}, "with_spin_orbit": {"sizes_of_spin_moments_μB": {"Cr": 2.41}}, "without_it_on_the_same_k_points": {"sizes_of_spin_moments_μB": {"Cr": 2.41}}, "list_of_orders": [{"order": "the ground state's order (spins opposed in 2/3 of the Cr–Cr pairs at 5.74 Å and none at 5.79 Å)", "energy_meV_per_magnetic_atom": -1.3}, {"order": "spins opposed in 2/3 of the Cr–Cr pairs at 5.74 Å and all at 5.79 Å", "energy_meV_per_magnetic_atom": -1.3}, {"order": "parallel spins", "energy_meV_per_magnetic_atom": 0}, {"order": "spins opposed in none of the Cr–Cr pairs at 5.74 Å and all at 5.79 Å", "energy_meV_per_magnetic_atom": 0.0}]}, "ground_state": {"method": "r²SCAN+U", "program": "dft", "energy_above_hull_meV_per_atom": 23}, "notes_on_the_results": {"notes": ["By their coarse meshes of k-points, the list's energies can be several meV off.", "Spins are opposed in 2/3 of the Cr–Cr pairs at 5.74 Å and in none at 5.79 Å. The spins form alternating (100) layers, 5.0 Å apart.", "This is the lowest state found from five collinear starts. The list's distances and energies, per Cr, are from rougher runs with fewer k-points, on the structure relaxed from parallel spins. With the full k-points, and relaxed only where that promised a gain, this state lies 1.3 meV per Cr below parallel spins. Relaxing this order promised next to no gain, so its structure is the one to which the parallel start relaxed. The list leaves out the state without moments, which lies at +3483."]}}